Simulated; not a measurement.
{"formula": "ZrCoSb", "space_group": "F-43m", "property": "infrared spectrum", "method": {"name": "r²SCAN, from the harmonic vibrations at Γ and the Born charges", "program": "dft", "known_error": "In our tests of r²SCAN on 200 measured infrared and Raman lines of 41 crystals, half of the frequencies were within 1.6% and nine in ten within 7%, soft ones worst, but no intensity was compared with a measurement."}, "notes": ["By symmetry, the optical modes are 2T2, seen in both Raman and infrared spectra.", "The lines are at their harmonic, transverse frequencies. Stability away from Γ wasn't calculated. Intensities are areas, averaged over directions and for a mole of the formula as it's written. A relative one has the largest as 100. Only the main shares of the kinetic energy are given.", "The values leave out spin–orbit coupling.", "The remaining notes are on the crystal's structure and ground state.", "The gap in r²SCAN is typically 20 to 30% too narrow, by our tests."], "values": {"infrared_active_lines": 2, "strongest_line_cm-1": 233, "its_intensity_km_per_mol": 1547, "total_intensity_km_per_mol": 1642, "highest_polar_longitudinal_frequency_cm-1": 288, "lines": [{"frequency_cm-1": 205, "symmetry": "T2", "relative_intensity": 6, "raman_active": true, "kinetic_energy": "Sb 55%, Zr 33%"}, {"frequency_cm-1": 233, "symmetry": "T2", "relative_intensity": 100, "raman_active": true, "kinetic_energy": "Co 66%, Zr 34%"}]}, "structure": {"cell": {"a": 6.065}, "sites": [["Zr", "4a", 0, 0, 0], ["Co", "4c", 0.25, 0.25, 0.25], ["Sb", "4b", 0.5, 0.5, 0.5]], "relaxed_in": "r²SCAN", "starting_structure": "a calculated one from the Open Quantum Materials Database"}, "ground_state": {"method": "r²SCAN", "program": "dft", "energy_above_hull_meV_per_atom": 0, "magnetic_order": "none"}, "notes_on_the_results": {"notes": ["The Born charges, as means over directions and each element's atoms, are 3.06 for Zr, −5.02 for Co and 1.96 for Sb. A flat surface's strongest phonon polariton, at which the permittivity is −1, lies at 285 cm⁻¹."]}, "run_times": {"this_property": ["r²SCAN DFPT Γ-point phonons, permittivity and Born charges with their ground state (3 atoms, 7×7×7 k-mesh, further k-points of its own for the field's response): 14 s on 4 vCPUs (AMD EPYC)."]}}